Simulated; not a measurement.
{"formula": "MgZr2Zn", "space_group": "P4mm", "property": "optical response and colour of a metal", "method": {"name": "r²SCAN", "program": "dft", "known_error": "In our tests on 21 metals, its reflectance near 633 nm missed the measured one by 4 percentage points in the median, but by 19 to 28 in copper, TiN and AuAl₂, and in an earlier test by 38 in VN."}, "notes": ["The spectrum is that of independent particles, without local fields or spin–orbit coupling. The free electrons' damping isn't calculated, but taken as 0.1 eV. The transitions between bands are smeared by 0.1 eV, and their lifetimes, which would smooth peaks and dips, are left out.", "A reflectance is a flat surface's at normal incidence, and the colour is that of its mirror reflection in daylight. They and ε are means over polarisations. The film is free-standing and has that mean ε, and the sunlight is AM1.5G. The sphere is far smaller than the wavelength, and a value for a range is a mean over photon energy. The dip is the lowest clear local minimum from 390 to 750 nm, and its place is only rough.", "These are the figures of the magnetic order that is given, and can change much with that order. The plasma energy and colour can be far off if the moments are false.", "The lowest plasmon is taken as the first energy at which ε₁ rises through zero with an ε₂ under 2, or under 5 if that zero is sharp. The strongest peak of energy loss can lie far higher. Over 8 eV ε₁ often grazes zero, so the plasmon can be many eV wide, and another zero could have counted. Its energy hasn't been tested against measurement."], "caution": "The crystal's structure or ground state is in some doubt; see the notes after the results.", "values": {"unscreened_plasma_energy_of_free_electrons_eV": 3.75, "least_unscreened_plasma_energy_over_polarisations_eV": 2.63, "polarisation_of_plasmon_and_onset": "across c", "lowest_plasmon_eV": 14.74, "interband_onset_eV": null, "reflectance_percent": {"450 nm": 55, "550 nm": 56, "633 nm": 58, "650 nm": 58}, "permittivity_at_633_nm": {"ε1": -1.8, "ε2": 23}, "dip_in_reflectance": {"wavelength_nm": 480, "reflectance_percent": 54}, "interband_ε2": {"0.5 eV": 46, "0.75 eV": 51, "1 eV": 41, "1.25 eV": 36, "1.5 eV": 33, "2 eV": 23, "3 eV": 17, "5 eV": 6.3}, "plasmonic_quality_−ε1/ε2_at_633_nm": 0.08, "colour_CIELAB": {"L*": 80, "a*": 2, "b*": 1, "C*": 2}, "sunlight_absorbed_by_an_opaque_piece_percent": 39, "daylight_through_a_10_nm_film_percent": 21, "width_of_hyperbolic_range_eV": 0.0, "absorption_of_a_small_sphere_in_water_um2_per_um3": {"400 to 700 nm": 13, "700 to 1350 nm": 4.3}, "mean_interband_ε2_from_800_to_2500_nm": 41}, "structure": {"cell": {"a": 3.139, "c": 8.33}, "sites": [["Mg", "1a", 0, 0, 0], ["Zr", "1a", 0, 0, 0.4377], ["Zr", "1b", 0.5, 0.5, 0.7115], ["Zn", "1b", 0.5, 0.5, 0.2073]], "relaxed_in": "r²SCAN", "starting_structure": "a calculated one from the Open Quantum Materials Database"}, "ground_state": {"method": "r²SCAN", "program": "dft", "energy_above_hull_meV_per_atom": 56, "magnetic_order": "ferromagnetic", "kind_of_order_is_decided_in_this_method": false}, "notes_on_the_results": {"notes": ["The free electrons' plasma energy is 3.75 eV (4.2 across c and 2.6 along c). The plasmon is given for light polarised across c, where the crystal conducts best. That polarisation's ε₁ first rises through zero at 2.32 eV, but with an ε₂ of 18 that is too damped to count as a plasmon. The lowest zero that is sharp, or has little loss, is the plasmon at 14.74 eV.", "For light polarised across c, the ε₂ of the transitions between bands is already over 1 at 0.3 eV, the lowest energy that is looked at, so no onset is given. A clear window, in which it stays under 1 just above the plasmon, is looked for only where the plasmon lies under 5 eV.", "At 633 nm, by axis, ε is −3.8 + 21i across c and 2.0 + 28i along c.", "The absorption of a small sphere of it in water has no strong, clear peak between 0.5 and 5 eV, but rises to 68 μm² per μm³ by 5 eV. The sphere's plasmon needs ε₁ near −3.5 and a small ε₂.", "From 0.38 eV to 1.51 eV, ε₁ is negative for one polarisation and positive for another, and that is the widest of several such stretches. But to count as hyperbolic it has to be larger in size than ε₂ in both, and no such range is 0.05 eV wide. Within that stretch it comes nearest at 0.55 eV, where ε is −20 + 55i across c and 17 + 49i along c.", "The remaining notes are on the crystal's structure and ground state.", "The magnetic order is undecided, since the lowest states are too close to rank with confidence. DFT often gives a metal weak moments that the real one lacks, so this one's may not be real."]}, "run_times": {"this_property": ["r²SCAN single point with independent-particle optics (4 atoms, 2,560 k-points, 1,280-point k-mesh for the optics, 59 bands, k·p interpolation between the k-points, spin-polarised): 2.2 min on 4 vCPUs (Intel Xeon)."]}}